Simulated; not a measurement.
{"title": "C₂H₂(g) → C₂H₂*, at two top atoms that face each other across a trough (bare Ge and bare Ge) on otherwise H-covered Si(110)", "sort": "addition to dangling bonds", "process": "epitaxy on Si from the vapour, or its doping, pretreatment or contamination", "equation": "C₂H₂(g) → C₂H₂*", "surface": "H-covered Si(110): unreconstructed. Each dangling bond bears H, except at the reacting site. The site is two top atoms that face each other across a trough (Ge and Ge), which are bare. What it costs to uncover a site isn't counted. In the equation, * marks a group on the surface.", "molecules": ["acetylene"], "series": [{"series": "addition to dangling bonds, as the site's atoms change (reaction: C₂H₂(g) → C₂H₂*; crystal: Si; face: (110); cover of the other sites: H; site: two top atoms that face each other across a trough)", "what_changes": "the site's atoms", "here": "at two top atoms that face each other across a trough (bare Ge and bare Ge)"}, {"series": "addition to dangling bonds, as the reaction changes (crystal: Si; face: (110); cover of the other sites: H; at two top atoms that face each other across a trough (bare Ge and bare Ge))", "what_changes": "the reaction", "here": "C₂H₂(g) → C₂H₂*"}], "method": {"slab": "The slab has 5 atomic layers, and was built at the bulk's r²SCAN+rVV10 lattice constants. Its lowest layer is held, as is the underside's ending of H. The top's reconstruction and cover were chosen, and weren't tested against others. For this record DFT relaxed all but the 24 held atoms of the slab's 82 (Ge₂Si₅₈H₂₂), in a periodic cell of 11.53 by 10.87 Å at 90° (1.25 nm²) that is 27.5 Å high.", "dft": "Plane-wave PAW DFT in our DFT code, with a cutoff of 510 eV (around which the plane waves fade out), a 2×2 mesh of k-points shifted from Γ by 0.5 and 0.5 of a step, Gaussian smearing of 0.02 eV and a dipole correction. Each gas is one molecule in a box, at the same cutoff. Structures were converged on r²SCAN+rVV10's own forces, to 0.03 eV/Å unless a doubt says otherwise, by our optimiser, in which a learned potential only chooses the next point. Each energy is then a single point with a search for lower electronic states, magnetic ones included. The values in HSE06-D3(BJ), rev-vdW-DF2 and RPBE are such single points on r²SCAN+rVV10's structures, and not those methods' own minima or saddles. RPBE has no dispersion term, so can put a state that dispersion binds, as it does a large adsorbed molecule, far too high.", "search": "Paths were searched with the potential PET-MAD (PET-MAD-S 1.6, learned from r²SCAN without spin), with D3(BJ) added. From 1 choice of reacting atoms it relaxed 98 poses with the bonds half made, tried to climb from 4 of them to saddles, and drove the bonds from 10 other starts, and found 9 paths, repeats included. 3 of the lowest paths were then tried in DFT. The record gives one that runs downhill from the gas if there is one, and otherwise the lowest, preferring those without side reactions. Each saddle has a negative curvature in DFT, and was followed down on both sides. A lower path, or another reaction altogether, may exist. Any barrier between the gas and the path's start wasn't searched for in DFT.", "zero_point_terms": "They are harmonic, from the vibrations of 16 atoms at and around the reacting bonds, with all the others held. Each is for r²SCAN+rVV10's own states, and needn't suit a method whose value is between others."}, "known_errors": ["This sort of step missed our check against measurements. Against the measured activation energy of acetylene's sticking on Si(001), with zero-point terms added and the lowest of our mechanisms, r²SCAN+rVV10 was 0.50 eV too low (311% of its size). On the same structures the error was 0.48 eV (302%) in HSE06-D3(BJ), 0.41 eV (255%) in rev-vdW-DF2, 0.01 eV (6%) in RPBE. An apparent activation energy of sticking is only a rough measure of the saddle's energy from the gas.", "In 94 random steps of this kind, a second search with two to four times the tries found a path more than 0.1 eV lower, or one with no barrier, in 6, where barriers averaged 1.0 eV. Six slower ones hadn't ended, and neither search can find a mechanism that wasn't among its routes.", "On our structures, mostly of non-metals, VASP's single points repeated 133 of r²SCAN+rVV10's barriers to 0.008 eV on average (1% of their mean size), and 159 reaction energies to 0.012 eV (1%). A finer k-mesh moved such values by under 0.01 eV on average (under 1%), and by 0.17 eV at most.", "Energies are electronic ones, extrapolated to no smearing, with no zero-point, thermal or entropy terms and no spin–orbit coupling. They hold for this slab and coverage, and the slab's size wasn't varied for this case."], "doubts": ["Some of these results are doubtful; see the notes after them."], "reacting_bonds": {"site_and_mechanism": "one C atom bonds to each site", "bonds_to_form": ["C83–Ge5", "C84–Ge8"]}, "outcome": "One saddle was found on the path.", "values": [{"quantity": "barrier", "definition": "The energy of the saddle less that of intermediate 1.", "eV": {"r²SCAN+rVV10": 0.08, "HSE06-D3(BJ)": 0.11, "rev-vdW-DF2": 0.07, "RPBE": 0.17}, "agreement": "The slab's 3 methods with dispersion span 0.04 eV.", "zero_point_term_to_add_eV": {"r²SCAN+rVV10": -0.02}}, {"quantity": "saddle's energy from the gas", "definition": "The energy of the saddle less that of the reactants apart. It's negative where the saddle lies below the gas's level.", "eV": {"r²SCAN+rVV10": -0.07, "HSE06-D3(BJ)": -0.1, "rev-vdW-DF2": -0.07, "RPBE": 0.27}, "agreement": "The slab's 3 methods with dispersion agree on the sign, and span 0.03 eV. RPBE, without dispersion, has the opposite sign to r²SCAN+rVV10.", "zero_point_term_to_add_eV": {"r²SCAN+rVV10": -0.01}}, {"quantity": "reverse barrier", "definition": "The energy of the saddle less that of the path's end.", "eV": {"r²SCAN+rVV10": 2.15, "HSE06-D3(BJ)": 2.26, "rev-vdW-DF2": 2.06, "RPBE": 1.73}, "agreement": "The slab's 3 methods with dispersion span 0.20 eV, or 9% of r²SCAN+rVV10's value.", "zero_point_term_to_add_eV": {"r²SCAN+rVV10": -0.14}}, {"quantity": "largest rise", "definition": "Each method's own largest rise from one state to a later one, between the reactants and the products, among the states that it calculated. In r²SCAN+rVV10 it's from intermediate 1 to the saddle.", "eV": {"r²SCAN+rVV10": 0.08, "HSE06-D3(BJ)": 0.11, "rev-vdW-DF2": 0.07, "RPBE": 0.27}, "agreement": "The slab's 3 methods with dispersion span 0.04 eV.", "zero_point_term_to_add_eV": {"r²SCAN+rVV10": -0.02}}, {"quantity": "adsorption energy", "definition": "The energy of intermediate 1 less that of the reactants apart. It's negative where the gas binds, before it reacts. Only places near the reacting sites were searched.", "eV": {"r²SCAN+rVV10": -0.15, "HSE06-D3(BJ)": -0.21, "rev-vdW-DF2": -0.15, "RPBE": 0.09}, "agreement": "The slab's 3 methods with dispersion agree on the sign, and span 0.06 eV, or 40% of r²SCAN+rVV10's value. RPBE, without dispersion, has the opposite sign to r²SCAN+rVV10.", "zero_point_term_to_add_eV": {"r²SCAN+rVV10": 0.01}}, {"quantity": "reaction energy", "definition": "The energy of the path's end less that of the reactants apart. It's negative where the step releases energy. The product is the minimum in which this path ends, and may not be the lowest.", "eV": {"r²SCAN+rVV10": -2.22, "HSE06-D3(BJ)": -2.36, "rev-vdW-DF2": -2.13, "RPBE": -1.46}, "agreement": "The slab's 3 methods with dispersion agree on the sign, and span 0.23 eV, or 10% of r²SCAN+rVV10's value. RPBE, without dispersion, has the same sign as r²SCAN+rVV10.", "zero_point_term_to_add_eV": {"r²SCAN+rVV10": 0.13}}, {"quantity": "reaction energy to the lowest product found", "definition": "The same equation's energy, to the lowest product of this equation alone that DFT met in its search for paths, relaxed again. This case's series take this value. In it Ge5 is bonded to C83, Si17, Si2 and Si3; Ge8 is bonded to C84, Si20, Si11 and Si10; C83 is bonded to H86, C84 and Ge5; C84 is bonded to H85, C83 and Ge8.", "eV": {"r²SCAN+rVV10": -2.87, "HSE06-D3(BJ)": -2.99, "rev-vdW-DF2": -2.75, "RPBE": -2.23}, "agreement": "The slab's 3 methods with dispersion agree on the sign, and span 0.24 eV, or 8% of r²SCAN+rVV10's value. RPBE, without dispersion, has the same sign as r²SCAN+rVV10."}], "rate_constants": {"about": "log₁₀ of rates in s⁻¹ over one saddle at one site, by harmonic transition-state theory. Each takes its method's energies, and r²SCAN+rVV10's quantum vibrations of the atoms that the zero-point terms cover, with those under 50 cm⁻¹ raised to that. The spread is that of the methods with dispersion. It isn't the whole error, since tunnelling, other paths, anharmonic motion and the other atoms' entropy are left out. None is given where a barrier is too low for the theory, or from a molecule that the method binds by under 3kT. They haven't been checked against measurements, and aren't rates of growth or etching.", "tables": [{"of": "From the gas over the saddle. It's for a free site and an ideal gas at 1 Torr, and holds while adsorbed molecules mostly desorb again. None is given where they would mostly fill the site.", "rates": [{"celsius": 400, "log10_per_second": {"r²SCAN+rVV10": 4.4, "HSE06-D3(BJ)": 4.6, "rev-vdW-DF2": 4.4, "RPBE": 1.9}, "spread_in_decades": 0.2}, {"celsius": 600, "log10_per_second": {"r²SCAN+rVV10": 4.4, "HSE06-D3(BJ)": 4.5, "rev-vdW-DF2": 4.4, "RPBE": 2.5}, "spread_in_decades": 0.1}, {"celsius": 800, "log10_per_second": {"r²SCAN+rVV10": 4.4, "HSE06-D3(BJ)": 4.6, "rev-vdW-DF2": 4.4, "RPBE": 2.9}, "spread_in_decades": 0.2}, {"celsius": 1000, "log10_per_second": {"r²SCAN+rVV10": 4.5, "HSE06-D3(BJ)": 4.6, "rev-vdW-DF2": 4.5, "RPBE": 3.2}, "spread_in_decades": 0.1}]}, {"of": "From intermediate 1 over the saddle. The molecule can desorb instead, so this doesn't rank gases by how readily they react.", "rates": [{"celsius": 400, "log10_per_second": {"r²SCAN+rVV10": null, "HSE06-D3(BJ)": 11.2, "rev-vdW-DF2": null, "RPBE": null}}]}, {"of": "Backwards from the path's end over the saddle.", "rates": [{"celsius": 400, "log10_per_second": {"r²SCAN+rVV10": 0.5, "HSE06-D3(BJ)": -0.3, "rev-vdW-DF2": 1.3, "RPBE": 3.7}, "spread_in_decades": 1.6}, {"celsius": 600, "log10_per_second": {"r²SCAN+rVV10": 4.2, "HSE06-D3(BJ)": 3.6, "rev-vdW-DF2": 4.8, "RPBE": 6.7}, "spread_in_decades": 1.2}, {"celsius": 800, "log10_per_second": {"r²SCAN+rVV10": 6.5, "HSE06-D3(BJ)": 6.0, "rev-vdW-DF2": 7.0, "RPBE": 8.5}, "spread_in_decades": 1.0}, {"celsius": 1000, "log10_per_second": {"r²SCAN+rVV10": 8.1, "HSE06-D3(BJ)": 7.7, "rev-vdW-DF2": 8.5, "RPBE": 9.8}, "spread_in_decades": 0.8}]}]}, "notes": ["Where two minima follow each other on the path, the saddle between them wasn't located. They can differ in conformation or in bonding.", "In the potential, 2 of the 9 paths that were found reached the product with no saddle."], "states": {"about": "All of these are r²SCAN+rVV10's, unless a key names another method. An atom's number is its place in the cell, and a bonded neighbour is any atom within about 1.3 times the sum of the covalent radii, which at a saddle can be a mere contact. Energies count from the surface before the step, with any arriving gas far away. An imaginary wavenumber is from DFT's curvature along a direction that the optimiser's model gave, so its size is a lower limit. Stiff vibrations are the harmonic ones above 1300 cm⁻¹, of the atoms around the reacting bonds alone. Bader's charges are left out where their basins were doubtful, and on a slab with covalent bonds between like atoms, where their signs can mislead. Löwdin's are on another scale, and are too positive by the electrons that their orbitals miss, as their mean shows. Atoms' moments are Hirshfeld's. A slab's gap and edges are those of the whole thin slab at its k-points, surface states and underside included, so they aren't the material's own. Those points omit Γ, so they can overstate even the slab's gap, and serve only to compare states. Where a molecule has no bound empty level, its LUMO is a state of its box. The dipole is the whole cell's, and is positive where its positive end is on top.", "in_order": [{"state": "the surface before the step", "is": "a minimum", "stiff_vibrations_per_cm": [2149, 2151, 2154, 2159], "bonded_neighbours_Å": {"Ge5": "Si2 2.37, Si3 2.37, Si17 2.37", "Ge8": "Si11 2.37, Si10 2.37, Si20 2.37"}, "loewdin_charges_e": {"Ge5": -0.06, "Ge8": -0.06, "mean of all atoms": 0.04}, "moments_muB": {"cell": 0.0, "Ge8": -0.53, "Ge5": 0.53}, "gap_eV": {"r²SCAN+rVV10": 1.03, "HSE06-D3(BJ)": 1.41}, "band_edges_from_the_vacuum_eV": {"r²SCAN+rVV10": {"highest_filled": -5.05, "lowest_empty": -4.02}, "HSE06-D3(BJ)": {"highest_filled": -5.23, "lowest_empty": -3.81}}, "dipole_e_Å": -0.03}, {"state": "the arriving gas", "is": "a molecule of C₂H₂", "stiff_vibrations_per_cm": [2062, 3416, 3518], "bonded_neighbours_Å": {"C83": "H86 1.06, C84 1.20", "C84": "H85 1.06, C83 1.20"}, "loewdin_charges_e": {"C83": -0.16, "C84": -0.16, "mean of all atoms": 0.05}, "homo_lumo_gap_eV": {"r²SCAN+rVV10": 7.35, "HSE06-D3(BJ)": 7.76}}, {"state": "the path's start", "is": "a minimum", "energy_eV": -0.14, "lengths_Å": {"C83–Ge5": 3.64, "C84–Ge8": 3.67}}, {"state": "intermediate 1", "is": "a minimum", "energy_eV": -0.15, "lengths_Å": {"C83–Ge5": 3.47, "C84–Ge8": 4.48}, "stiff_vibrations_per_cm": [2042, 2146, 2149, 2153, 2157, 3403, 3503], "bonded_neighbours_Å": {"Ge5": "Si2 2.37, Si3 2.37, Si17 2.37", "Ge8": "Si11 2.37, Si10 2.37, Si20 2.38", "C83": "H86 1.06, C84 1.20", "C84": "H85 1.06, C83 1.20"}, "loewdin_charges_e": {"Ge5": -0.05, "Ge8": -0.06, "C83": -0.16, "C84": -0.16, "mean of all atoms": 0.04}, "moments_muB": {"cell": 0.0, "Ge8": -0.52, "Ge5": 0.5}, "gap_eV": {"r²SCAN+rVV10": 0.94, "HSE06-D3(BJ)": 1.32}, "dipole_e_Å": 0.01}, {"state": "the saddle", "is": "a saddle", "energy_eV": -0.07, "lengths_Å": {"C83–Ge5": 2.66, "C84–Ge8": 4.55}, "imaginary_wavenumber_per_cm": 193, "stiff_vibrations_per_cm": [1920, 2141, 2147, 2151, 2155, 3359, 3456], "bonded_neighbours_Å": {"Ge5": "Si2 2.37, Si3 2.38, Si17 2.38", "Ge8": "Si11 2.37, Si10 2.37, Si20 2.38", "C83": "H86 1.07, C84 1.22", "C84": "H85 1.06, C83 1.22"}, "loewdin_charges_e": {"Ge5": -0.01, "Ge8": -0.07, "C83": -0.18, "C84": -0.14, "mean of all atoms": 0.04}, "moments_muB": {"cell": 0.0, "Ge8": -0.53, "Ge5": 0.38, "C84": 0.22}, "gap_eV": {"r²SCAN+rVV10": 0.72, "HSE06-D3(BJ)": 1.05}, "dipole_e_Å": 0.09}, {"state": "intermediate 2", "is": "a minimum", "energy_eV": -0.56, "lengths_Å": {"C83–Ge5": 1.99, "C84–Ge8": 4.23}, "stiff_vibrations_per_cm": [1614, 2143, 2149, 2154, 2157, 3099, 3238], "bonded_neighbours_Å": {"Ge5": "C83 1.99, Si2 2.38, Si3 2.38, Si17 2.40", "Ge8": "Si10 2.37, Si11 2.37, Si20 2.38", "C83": "H86 1.09, C84 1.30, Ge5 1.99", "C84": "H85 1.08, C83 1.30"}, "loewdin_charges_e": {"Ge5": 0.18, "Ge8": -0.06, "C83": -0.33, "C84": -0.13, "mean of all atoms": 0.04}, "moments_muB": {"cell": 0.0, "C84": 0.71, "Ge8": -0.54}, "gap_eV": {"r²SCAN+rVV10": 1.02, "HSE06-D3(BJ)": 1.4}, "dipole_e_Å": -0.05}, {"state": "the path's end", "is": "a minimum", "energy_eV": -2.22, "lengths_Å": {"C83–Ge5": 1.97, "C84–Ge8": 1.97}, "stiff_vibrations_per_cm": [1495, 2148, 2148, 2153, 2158, 3127, 3136], "bonded_neighbours_Å": {"Ge5": "C83 1.97, Si2 2.38, Si3 2.40, Si17 2.42", "Ge8": "C84 1.97, Si11 2.38, Si10 2.40, Si20 2.42", "C83": "H86 1.09, C84 1.34, Ge5 1.97", "C84": "H85 1.08, C83 1.34, Ge8 1.97"}, "loewdin_charges_e": {"Ge5": 0.19, "Ge8": 0.19, "C83": -0.31, "C84": -0.31, "mean of all atoms": 0.04}, "gap_eV": {"r²SCAN+rVV10": 2.04, "HSE06-D3(BJ)": 2.47}, "dipole_e_Å": -0.04}]}, "structures": {"about": "Positions in Å of the reacting groups and the atoms that hold them, with the vacuum along +z. The slab is periodic in its plane, so two bonded atoms may be printed a cell apart. The minima and saddles are r²SCAN+rVV10's.", "the path's start": "Si2 3.82 1.36 14.91; Si3 7.72 1.35 14.89; Ge5 5.77 2.70 14.88; Ge8 3.84 6.81 14.88; Si10 1.89 8.16 14.89; Si11 5.79 8.16 14.91; Si17 5.77 4.09 12.96; Si20 3.84 5.42 12.96; C83 5.39 4.55 17.99; C84 4.25 4.92 18.00; H85 3.24 5.23 18.00; H86 6.41 4.23 17.99", "the saddle": "Si2 3.81 1.35 14.89; Si3 7.71 1.36 14.90; Ge5 5.75 2.71 14.91; Ge8 3.85 6.80 14.89; Si10 1.90 8.16 14.90; Si11 5.79 8.16 14.90; Si17 5.77 4.09 12.96; Si20 3.84 5.42 12.96; C83 5.59 3.89 17.29; C84 4.62 3.44 17.87; H85 3.74 2.95 18.20; H86 6.46 4.48 17.12", "the path's end": "Si2 3.74 1.35 14.92; Si3 7.65 1.41 14.96; Ge5 5.66 2.75 14.97; Ge8 3.95 6.76 14.96; Si10 1.96 8.10 14.95; Si11 5.87 8.16 14.92; Si17 5.75 4.06 12.93; Si20 3.85 5.45 12.93; C83 5.41 4.46 15.93; C84 4.20 5.06 15.93; H85 3.30 4.45 15.92; H86 6.31 5.06 15.92"}, "notes_on_the_results": {"doubts": ["Another proposed path, which might be lower, came to nothing in DFT. It reacted in another way first."]}, "run_times": ["relaxations with the learned potential PET-MAD and D3(BJ) (82 atoms): 32 s on 8 vCPUs (Intel Xeon).", "r²SCAN+rVV10 relaxation in our DFT code, with the learned potential PET-MAD choosing the steps, 9 runs (82 to 86 atoms): 44 to 1,413 s each on 16 vCPUs (AMD EPYC, AMD EPYC 9755, Intel Xeon).", "r²SCAN+rVV10 single point in our DFT code, with a search for lower electronic states, 14 runs (82 to 86 atoms): 132 to 407 s each on 16 vCPUs (AMD EPYC, Intel Xeon).", "search for the step's paths with the learned potential PET-MAD and D3(BJ) (86 atoms): 1,492 s on 16 vCPUs (AMD EPYC).", "r²SCAN+rVV10 relaxation of a molecule in our DFT code, with the learned potential PET-MAD choosing the steps (4 atoms): 30 s on 8 vCPUs (AMD EPYC).", "r²SCAN+rVV10 single point of a molecule in our DFT code, with a search for lower electronic states (4 atoms): 27 s on 8 vCPUs (AMD EPYC).", "r²SCAN+rVV10 search for saddles and their ends in our DFT code, with the learned potential PET-MAD choosing the steps (86 atoms): 5,992 s on 16 vCPUs (AMD EPYC).", "search for the lowest product with the learned potential PET-MAD and D3(BJ) (86 atoms): 128 s on 16 vCPUs (Intel Xeon).", "rev-vdW-DF2 single point in our DFT code, with a search for lower electronic states, 2 runs (82 to 86 atoms): 42 to 145 s each on 16 vCPUs (AMD EPYC, Intel Xeon).", "RPBE single point in our DFT code, with a search for lower electronic states, 2 runs (82 to 86 atoms): 35 to 109 s each on 16 vCPUs (AMD EPYC, Intel Xeon).", "HSE06-D3(BJ) single point in our DFT code, with a search for lower electronic states (86 atoms): 16 s on one H100.", "ωB97M-V single point in our DFT code, with a search for lower electronic states (86 atoms): 45 s on one H100.", "rev-vdW-DF2 single point of a molecule in our DFT code, with a search for lower electronic states (4 atoms): 10 s on 8 vCPUs (AMD EPYC).", "RPBE single point of a molecule in our DFT code, with a search for lower electronic states (4 atoms): 5 s on 8 vCPUs (AMD EPYC).", "HSE06-D3(BJ) single point of a molecule in our DFT code, with a search for lower electronic states (4 atoms): 11 s on 8 vCPUs (AMD EPYC).", "HSE06-D3(BJ) single point in our DFT code, with a search for lower electronic states (82 atoms): 250 s on 16 vCPUs (AMD EPYC).", "rev-vdW-DF2 single points on 4 structures in our DFT code, with a search for lower electronic states (86 atoms): 869 s on 16 vCPUs (Intel Xeon).", "RPBE single points on 4 structures in our DFT code, with a search for lower electronic states (86 atoms): 462 s on 16 vCPUs (Intel Xeon).", "HSE06-D3(BJ) single points on 4 structures in our DFT code, with a search for lower electronic states (86 atoms): 2,313 s on 16 vCPUs (Intel Xeon).", "r²SCAN+rVV10 force constants by finite differences in our DFT code, 5 runs (82 to 86 atoms): 809 to 7,356 s each on 16 vCPUs (AMD EPYC, Intel Xeon).", "r²SCAN+rVV10 force constants by finite differences in our DFT code (4 atoms): 42 s on 8 vCPUs (AMD EPYC)."]}